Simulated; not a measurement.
{"material": "amorphous Al₂O₃", "defect": "Te in place of Al", "method": "These results are calculated by density functional theory, in the hybrid HSE06 unless a key names another functional. The film is modelled by 6 periodic cells, with no surface, which were chosen from 8 for a low energy and a wide gap. First the learned potential PET-MAD-S 1.6 quenched them from the melt at about 60 K/ps, with springs to keep hot anions from pairing. r²SCAN then aged each by keeping whichever of over 100 local disturbances lowered it, and r²SCAN+rVV10 relaxed it to zero stress. Plain r²SCAN then relaxed its atoms once more. Each site is a random Al atom of a cell. The film only relaxes about the defect, and isn't melted or annealed with it, so an impurity that was there during growth may be bonded otherwise. Our plane-wave PAW DFT code relaxed each charge at fixed volume and spin, first in r²SCAN (500 eV) from distorted starts and from the neighbouring charges' structures, and then in HSE06 (450 eV) from the best of those, at the k-point (¼, ¼, ¼), with Γ too for the band edges. Spin–orbit coupling and zero-point motion are left out. Charged cells have Kumagai and Oba's correction, and vertical levels that of Gake et al., both in our own code, with the film's dielectric constants from perturbation theory in r²SCAN, at Γ in one to three of its cells.", "known_error": "In our tests, mostly on vacancies, H and main-group guests in oxides and nitrides, a site's thermodynamic level in HSE06 moved by 0.05 eV in VASP at the same structures (root mean square), by 0.2 in a cell four times as large, and by 0.2 with 60% more starts, which moved a mean of six sites by 0.1. Most hardly moved, and a few by 1 eV or more. Those starts moved HSE06's vertical levels by 0.4 eV, and formation energies in both HSE06 and r²SCAN by 0.2, apart from two sites in Si₃N₄. Where we compared them, HSE06's gaps of such cells lay from about 1.5 eV under measured ones (SiO₂ and AlN) to about 1 over (Nb₂O₅), so whether a level near an edge is in a real film's gap isn't settled.", "check_against_measurements": "In HSE06, eleven vertical levels in amorphous oxides were 0.9 eV from measured absorption, photoemission and detrapping energies (root mean square), which misses our bar of 0.6, though an absorption also has the attraction that these leave out. The error in a change was 1.2 eV, against 2.1 for predicting none. HSE06's thermodynamic levels in two silicate glasses failed against redox potentials in melts: under 80% of pairs were in order, and changes were worse than predicting none. A melt compensates each charge and these cells don't, and the errors follow the defect's charge, by about 1 eV for each unit.", "definitions": "A level is the Fermi level at which two relaxed charges are equal in energy, whatever barrier lies between them. A vertical level keeps the atoms of its first charge, and has no attraction between electron and hole. Each method's edges are its own highest filled and lowest empty levels of the same cell with nothing added. They can be tail states, and they and the film's own traps can lie on the miscoordinated atoms that a fast quench leaves. U is the level at which a charge gains an electron less that at which it loses one. It is given only at sites where every carrier is on or beside the defect, and the spin on the Te changes in both steps with no bond between anions made or broken, so its mean needn't be the difference of the mean levels. A carrier counts as spread if under about half of it lies in a sphere of 15 atoms' volume. So small a cell can't hold a shallow, hydrogen-like state. A state with no unpaired electron is spin-restricted. Each method has its own state of each charge, which is the lowest that it found, except that one with a spread carrier has to be 0.7 eV lower to count, and one with a carrier trapped elsewhere 0.5 eV. Charges that weren't tried can be lower, as the film itself can trap further carriers. A bond is any contact within 0.45 Å of the covalent radii's sum that no third atom bridges at over 80°. Formation energies have the Fermi level at the method's own valence edge, and exchange atoms with trigonal Te and fcc Al. They leave out what the glass itself gained, where undoing the defect shows a gain. If the Te held all the change, its formal valence would be the charge plus 3. An atom's spin or share is that in its Voronoi cell.", "charges_tried": ["+3", "+2", "+1", "0"], "site": "4 of 6", "place_angstrom": [2.8, 9.81, 0.2], "bonds_of_the_Al_that_was_there_in_r2scan": "O at 1.80, O at 1.81, O at 1.83, O at 1.84 Å", "the_host_cells_atoms_by_number_of_bonds_in_r2scan": {"Al": {"4": 21, "5": 19, "6": 4}, "O": {"2": 3, "3": 55, "4": 8}}, "structure_before_relaxing_made_from_the_r2scan_host": {"lattice_angstrom": [[10.424, -0.027, -0.093], [-0.027, 10.313, 0.183], [-0.093, 0.183, 10.787]], "positions_angstrom": {"Al1": [9.85, 7.89, 7.23], "Al2": [8.38, 10.27, 3.46], "Al3": [8.18, 6.14, 5.24], "Al4": [0.93, 5.05, 7.98], "Al5": [5.69, 5.9, 3.45], "Al6": [1.79, 2.8, 6.66], "Al7": [2.08, 7.62, 9.2], "Al8": [0.08, 8.21, 1.06], "Al9": [9.79, 3.28, 1.02], "Al10": [8.71, 2.98, 4.95], "Al11": [10.12, 2.55, 9.22], "Al12": [8.47, 6.77, 2.45], "Al13": [10.08, 0.54, 0.66], "Al14": [3.24, 4.98, 10.33], "Al15": [7.33, 9.26, 1.21], "Al16": [2.07, 2.69, 1.3], "Al17": [3.7, 8.1, 3.71], "Al18": [0.57, 10.31, 8.27], "Al19": [4.55, 8.71, 7.82], "Al20": [1.11, 3.77, 4.0], "Al21": [7.0, 4.53, 1.14], "Al22": [7.27, 2.22, 7.83], "Al23": [0.56, 6.94, 4.16], "Al24": [3.09, 0.66, 7.78], "Al25": [1.94, 8.87, 6.0], "Al26": [5.42, 0.74, 9.89], "Al27": [8.32, 0.25, 6.35], "Al28": [4.83, 7.76, 10.85], "Al29": [5.78, 5.76, 9.36], "Al30": [1.36, 9.85, 2.83], "Al31": [8.49, 5.01, 8.98], "Al32": [4.83, 2.98, 2.82], "Al33": [5.96, 4.3, 5.68], "Al34": [7.58, 2.14, 2.01], "Al35": [8.29, 9.9, 9.42], "Al36": [4.92, 10.07, 2.38], "Al37": [0.58, 5.84, 0.12], "Al38": [6.44, 8.54, 5.09], "Al39": [7.16, 7.53, 7.83], "Al40": [3.32, 6.19, 6.44], "Al41": [2.79, 5.4, 2.52], "Al42": [4.75, 3.17, 8.2], "Al43": [2.83, 1.24, 3.98], "O44": [5.56, 4.17, 3.92], "O45": [1.97, 10.01, 4.57], "O46": [4.52, 1.31, 3.33], "O47": [7.72, 4.46, 5.35], "O48": [6.88, 5.97, 2.14], "O49": [10.33, 3.52, 5.09], "O50": [4.58, 10.24, 8.76], "O51": [5.96, 8.41, 6.79], "O52": [3.22, 9.2, 2.4], "O53": [8.24, 1.85, 3.64], "O54": [3.39, 2.39, 7.51], "O55": [9.81, 0.73, 9.14], "O56": [4.82, 5.53, 5.99], "O57": [9.09, 9.28, 0.43], "O58": [5.7, 8.5, 1.32], "O59": [8.51, 8.28, 8.72], "O60": [3.24, 8.37, 10.4], "O61": [0.69, 3.5, 2.28], "O62": [7.19, 5.14, 10.3], "O63": [3.4, 7.29, 7.88], "O64": [0.7, 7.7, 10.39], "O65": [2.95, 3.34, 10.73], "O66": [8.33, 1.98, 6.3], "O67": [3.35, 9.64, 6.79], "O68": [8.52, 3.22, 8.68], "O69": [0.81, 8.07, 2.81], "O70": [9.85, 5.92, 7.98], "O71": [3.28, 3.71, 2.51], "O72": [7.43, 0.41, 7.87], "O73": [9.67, 6.57, 1.18], "O74": [8.33, 7.39, 6.39], "O75": [7.07, 5.76, 8.03], "O76": [0.75, 3.31, 8.11], "O77": [4.43, 4.73, 8.86], "O78": [4.77, 5.8, 0.14], "O79": [2.07, 4.93, 6.65], "O80": [6.86, 10.19, 10.44], "O81": [9.73, 9.74, 6.96], "O82": [2.08, 0.24, 9.22], "O83": [9.32, 6.28, 3.92], "O84": [8.41, 3.87, 1.92], "O85": [2.13, 5.55, 0.95], "O86": [8.74, 1.76, 0.73], "O87": [8.11, 8.49, 2.66], "O88": [1.13, 9.77, 0.95], "O89": [5.97, 3.09, 6.9], "O90": [7.7, 9.79, 5.05], "O91": [1.84, 5.76, 9.33], "O92": [1.09, 8.53, 7.98], "O93": [2.3, 2.68, 4.87], "O94": [6.9, 0.36, 2.12], "O95": [0.58, 2.12, 0.19], "O96": [2.08, 1.26, 2.37], "O97": [9.89, 4.59, 10.34], "O98": [0.5, 7.74, 5.73], "O99": [5.18, 9.02, 3.98], "O100": [2.96, 7.53, 5.2], "O101": [1.43, 1.04, 6.93], "O102": [5.89, 2.27, 9.2], "O103": [5.72, 7.63, 9.23], "O104": [1.58, 5.5, 3.81], "O105": [10.02, 0.15, 2.51], "O106": [4.37, 0.39, 0.47], "O107": [6.69, 6.85, 4.54], "O108": [6.06, 3.04, 1.57], "O109": [4.11, 6.49, 2.99], "Te110": [2.8, 9.81, 0.2]}}, "gap_in_hse06_ev": 5.44, "gap_in_r2scan_ev": 4.34, "levels": [{"charges": "+3/+2", "above_valence_edge_in_hse06_ev": 0.56, "below_conduction_edge_in_hse06_ev": 4.87, "above_valence_edge_in_r2scan_ev": -0.39}, {"charges": "+2/+1", "above_valence_edge_in_hse06_ev": 0.62, "below_conduction_edge_in_hse06_ev": 4.81, "above_valence_edge_in_r2scan_ev": -0.16}, {"charges": "+1/0", "above_valence_edge_in_hse06_ev": 3.45, "below_conduction_edge_in_hse06_ev": 1.99, "above_valence_edge_in_r2scan_ev": 2.59}], "vertical_levels": [{"from_charge": "+3", "to_charge": "+2", "above_valence_edge_in_hse06_ev": 2.8, "below_conduction_edge_in_hse06_ev": 2.64}, {"from_charge": "+2", "to_charge": "+3", "above_valence_edge_in_hse06_ev": -1.13, "below_conduction_edge_in_hse06_ev": 6.57, "notes_on_hse06": ["Here it lies within the valence band."]}, {"from_charge": "+2", "to_charge": "+1", "above_valence_edge_in_hse06_ev": 2.02, "below_conduction_edge_in_hse06_ev": 3.42}, {"from_charge": "+1", "to_charge": "+2", "above_valence_edge_in_hse06_ev": -0.58, "below_conduction_edge_in_hse06_ev": 6.02, "notes_on_hse06": ["Here it lies within the valence band."]}, {"from_charge": "+1", "to_charge": "0", "above_valence_edge_in_hse06_ev": 5.59, "below_conduction_edge_in_hse06_ev": -0.15, "notes_on_hse06": ["Here it lies within the conduction band."]}, {"from_charge": "0", "to_charge": "+1", "above_valence_edge_in_hse06_ev": 1.46, "below_conduction_edge_in_hse06_ev": 3.98}], "u_by_charge_in_hse06_ev": {"+2": 0.06, "+1": 2.83}, "states_in_hse06": [{"charge": "+3", "unpaired_electrons": 0, "lowest_of_the_charges_tried_at_fermi_levels": "below 0.56 eV", "formation_energy_in_r2scan_ev": 6.3, "correction_included_in_hse06_ev": 2.65, "bonds_of_the_added_Te": "O at 1.85, O at 1.88, O at 1.91, O at 1.95, O at 1.97, O at 2.18 Å", "other_minima": [{"uncorrected_energy_over_this_in_hse06_ev": 0.81, "unpaired_electrons": 2, "carriers": "some trapped elsewhere in the film"}], "unpaired_electrons_tried_in_either_method": [0, 2], "starts": {"HSE06": 2, "r²SCAN": 15}, "largest_force_ev_per_angstrom": 0.027, "relaxed_positions_of_atoms_that_moved_over_0.15_angstrom": {"Al18": [0.36, 10.33, 8.15], "Al26": [5.57, 0.75, 9.76], "Al30": [1.11, 9.8, 2.96], "Al36": [5.19, 10.05, 2.51], "Al43": [2.91, 1.24, 3.83], "O52": [3.37, 9.18, 2.28], "O60": [3.25, 8.51, 10.51], "O61": [0.73, 3.31, 2.33], "O64": [0.78, 7.64, 10.53], "O82": [2.22, 0.54, 9.54], "O85": [2.1, 5.34, 0.96], "O92": [0.99, 8.65, 8.18], "O96": [2.32, 1.08, 1.96], "O106": [4.62, 0.47, 0.52], "Te110": [2.88, 10.02, 0.56]}}, {"charge": "+2", "unpaired_electrons": 1, "carriers": "on or beside the defect", "lowest_of_the_charges_tried_at_fermi_levels": "above 0.56 eV and below 0.62 eV", "formation_energy_in_r2scan_ev": 5.91, "correction_included_in_hse06_ev": 1.37, "bonds_of_the_added_Te": "O at 1.94, O at 1.96, O at 1.97, O at 2.01, O at 2.09 Å", "atoms_with_most_spin": [{"atom": "Te110", "spin": 0.28}, {"atom": "O106", "spin": 0.26, "from_the_added_atom_angstrom": 2.0, "bonds": "Al at 1.83, Al at 1.97, Te at 2.01 Å"}, {"atom": "O82", "spin": 0.16, "from_the_added_atom_angstrom": 2.0, "bonds": "Al at 1.85, Te at 1.96, Al at 1.98 Å"}, {"atom": "O88", "spin": 0.11, "from_the_added_atom_angstrom": 2.0, "bonds": "Al at 1.88, Al at 1.90, Al at 1.94, Te at 1.97 Å"}], "unpaired_electrons_tried_in_either_method": [1], "starts": {"HSE06": 1, "r²SCAN": 19}, "largest_force_ev_per_angstrom": 0.02, "relaxed_positions_of_atoms_that_moved_over_0.15_angstrom": {"Al26": [5.61, 0.76, 9.75], "Al30": [1.21, 9.9, 2.93], "Al36": [5.12, 10.09, 2.47], "O45": [2.09, 9.95, 4.51], "O52": [3.35, 9.26, 2.24], "O106": [4.73, 0.51, 0.51], "Te110": [2.89, 10.03, 0.35]}}, {"charge": "+1", "unpaired_electrons": 0, "carriers": "on or beside the defect", "lowest_of_the_charges_tried_at_fermi_levels": "above 0.62 eV and below 3.45 eV", "formation_energy_in_r2scan_ev": 5.75, "correction_included_in_hse06_ev": 0.46, "bonds_of_the_added_Te": "O at 1.98, O at 1.99, O at 2.02, O at 2.17, O at 2.28 Å", "unpaired_electrons_tried_in_either_method": [0, 2], "starts": {"HSE06": 1, "r²SCAN": 20}, "largest_force_ev_per_angstrom": 0.031, "relaxed_positions_of_atoms_that_moved_over_0.15_angstrom": {"Al18": [0.49, 10.32, 8.11], "Al26": [5.6, 0.79, 9.86], "Al36": [5.09, 10.11, 2.46], "O50": [4.5, 10.29, 8.88], "O82": [1.98, 0.19, 9.07], "O106": [4.86, 0.55, 0.62], "Te110": [2.86, 10.15, 0.26]}}, {"charge": "0", "unpaired_electrons": 1, "carriers": "on or beside the defect", "lowest_of_the_charges_tried_at_fermi_levels": "above 3.45 eV", "formation_energy_in_r2scan_ev": 8.34, "bonds_of_the_added_Te": "O at 1.96, O at 2.04, O at 2.21, O at 2.46 Å", "atoms_with_most_spin": [{"atom": "Te110", "spin": 0.56}, {"atom": "O60", "spin": 0.14, "from_the_added_atom_angstrom": 2.6, "bonds": "Al at 1.74, Al at 1.76, Al at 2.30 Å"}], "unpaired_electrons_tried_in_either_method": [1], "starts": {"HSE06": 1, "r²SCAN": 18}, "largest_force_ev_per_angstrom": 0.031, "relaxed_positions_of_atoms_that_moved_over_0.15_angstrom": {"Al13": [9.98, 0.55, 0.8], "Al18": [0.5, 10.35, 8.08], "Al19": [4.47, 8.64, 8.03], "Al26": [5.57, 0.82, 9.9], "Al36": [5.02, 10.14, 2.48], "O50": [4.51, 10.36, 8.89], "O55": [9.78, 0.73, 9.0], "O60": [3.4, 8.25, 10.03], "O63": [3.29, 7.23, 7.75], "O82": [1.95, 0.36, 9.06], "O88": [0.99, 9.79, 1.04], "O106": [4.84, 0.68, 0.68], "Te110": [2.8, 10.33, 0.25]}}]}